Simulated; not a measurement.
{"formula": "CaTc2O8", "space_group": "P-3m1", "property": "spin–orbit splittings at the band edges", "method": {"name": "r²SCAN with spin–orbit coupling", "program": "dft", "known_error": "In our tests on 11 semiconductors with no atom heavier than tellurium, r²SCAN's split-off energies were typically 5% under the measured ones (in Carrier and Wei, arXiv:cond-mat/0403409), while its gaps are usually too narrow, and its spin splittings have had only one test against measurement (Sakano et al., arXiv:1205.3005)."}, "notes": ["The bands, and so the gap, were made self-consistent with spin–orbit coupling, with no atom moved.", "The crystal has an inversion, which with time reversal keeps every level twofold, so no band's spins are split.", "Coordinates of k are in the reciprocal axes of the conventional cell.", "The remaining notes are on the crystal's structure and ground state.", "The gap in r²SCAN+rVV10 is typically 20 to 30% too narrow, by our tests."], "caution": "The crystal's structure or ground state is in some doubt; see the notes after the results.", "structure": {"cell": {"a": 6.28, "c": 4.939}, "sites": [["Ca", "1a", 0, 0, 0], ["Tc", "2d", "1/3", "2/3", 0.3505], ["O", "2d", "1/3", "2/3", 0.6928], ["O", "6i", 0.183, 0.817, 0.2438]], "relaxed_in": "r²SCAN+rVV10", "starting_structure": "a calculated one from the Open Quantum Materials Database"}, "values": {"r²SCAN_gap_without_the_coupling_eV": 3.53, "r²SCAN_gap_with_the_coupling_eV": 3.53, "valence_top_at": "near k = (0, 0.29, 0.42)", "conduction_bottom_at": "A", "valence_spin_splitting_meV": 0, "valence_spin_splitting_coefficient_α_eV_Å": 0, "conduction_spin_splitting_meV": 0, "conduction_spin_splitting_coefficient_α_eV_Å": 0}, "ground_state": {"method": "r²SCAN+rVV10", "program": "dft", "energy_above_hull_meV_per_atom": 11, "magnetic_order": "none"}, "notes_on_the_results": {"notes": ["Without the coupling, neither edge is a threefold level that lies clear of the other bands, so no split-off energy is given.", "The remaining notes are on the crystal's structure and ground state.", "The crystal's relaxation began in space group P-3 with 11 atoms in the primitive cell, and ended within 0.03 Å of the higher symmetry of space group P-3m1.", "The crystal lies 11 meV per atom above another structure of this formula, one built by analogy with a form of SrTc₂O₈, in space group R-3."]}, "run_times": {"this_property": ["r²SCAN single point, 2 runs (11 atoms): 10 s (252 k-points) and 11 s (80 k-points) on 4 vCPUs (Intel Xeon).", "r²SCAN single point with band energies, 3 runs (11 atoms, 80 k-points): from 8 s (bands at 12 k-points) to 14 s (bands at 70 k-points) on 4 vCPUs (Intel Xeon), summing to 31 s.", "r²SCAN+SOC single point with band energies (11 atoms, 80 k-points, with a search for the band edges over many further k-points): 11 s on 16 vCPUs (Intel Xeon).", "Together these used 6.4 vCPU-minutes."]}}